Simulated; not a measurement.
{"material": "monolayer GaS on ZrN(100)", "family": "contacts to monolayer semiconductors", "design": {"channel": "GaS", "contact": "ZrN", "face": null}, "system": "monolayer GaS on ZrN(100)", "channel": "GaS", "contact": "ZrN", "contact_structure": "rock salt", "contact_face": "(100)", "method": "One unstrained sheet on a slab of the contact, relaxed in r²SCAN+rVV10 by our DFT code, with 0.1 eV of Gaussian smearing, from a structure that the learned potential PET-MAD had chosen and relaxed. The free sheet's HSE06 band edges, with spin–orbit shifts from r²SCAN in VASP, are placed by the electrostatic potential at the sheet's innermost atoms. The values are the cells' weighted mean.", "check_against_measurements": {"summary": "Against published spectra of 18 monolayers on clean conductors (such as those of Bruix et al.), hole barriers were 0.20 eV off (root mean square, and 0.64 at worst), and the change from one channel to another 0.13 eV off, while three monolayer transistors' electron barriers (Xing et al. and Liu et al.) were 0.16 to 0.63 eV under the calculated ones. The change from one contact to another is much less sure: in those spectra it was 0.23 eV off, no better than predicting no change (0.20), and in devices, mostly of thicker flakes that were calculated as one sheet, it was 0.34 eV off against 0.42, a gain that rests on one laboratory's series, with only 5 of 14 large calculated changes measured at half their size or more. One more measured contact gave no result, as its relaxation didn't settle. A later comparison, with one spectrum each of MoSSe, WSSe, PtTe₂, phosphorene, arsenene and PbI₂ (such as that of Sakano et al.), was worse: their hole barriers were 0.38 eV off (0.73 for phosphorene), and a change of channel 0.41 eV, against 0.73 for predicting none. Beyond those, only the dichalcogenides of Mo and W, PtSe₂, InSe and GaSe were compared. The other properties, the metallic compounds and most of the other contacts weren't.", "properties": {"electron barrier": {"bar": "missed, with an error of 0.23 eV in a change of contact in spectra, against 0.20 for predicting no change, though it met the bar in devices and, over all the spectra, for a change of channel", "least_change_taken_as_resolved": "0.45 eV"}, "hole barrier": {"bar": "missed, with an error of 0.23 eV in a change of contact in spectra, against 0.20 for predicting no change, though it met the bar in devices and, over all the spectra, for a change of channel", "least_change_taken_as_resolved": "0.45 eV"}}, "failed": {"a barrier's change between two contacts, against spectra": "an error in a change of 0.23 eV, against a bar of 0.40 and 0.20 for predicting no change, though it beat that against devices"}}, "limits": "This is an ideal, clean and static contact to an undoped sheet, unlike a metal that is evaporated straight onto one. The free sheet's edges are moved rigidly, which leaves out the contact's screening of the gap and the mixing of their states. Barriers read from transistors can be far lower. Only pure Fe, Co and Ni have spin, and no charge density wave is looked for, though a contact's free top layer can relax into one. The sheet can shift one thin slab's work function by up to about 0.3 eV.", "caution": "Some of these results are doubtful; see the notes after them.", "definitions": "The electron barrier is the sheet's conduction edge less the Fermi level, and the hole barrier the Fermi level less its valence edge. The spacing is between the two facing planes of atoms. The work of separation parts the two without letting either relax.", "free_sheet": {"structure": "GaSe type", "lattice_A": [3.576, 3.576], "ionisation_energy_eV": 6.808, "electron_affinity_eV": 3.534}, "values": {"electron_barrier_eV": 0.576, "hole_barrier_eV": 2.698, "work_function_of_slab_underside_eV": 2.15, "vacuum_level_change_on_adding_sheet_eV": 1.99, "rigid_work_of_separation_J_per_m2": 1.754, "spacing_between_outer_planes_A": 2.76}, "cells": [{"contact_thickness": "4 planes", "contact_strains": [-0.0332, -0.0431], "area_A2": 77.52, "weight": 0.5, "values": {"electron_barrier_eV": 0.554, "hole_barrier_eV": 2.72, "work_function_of_slab_underside_eV": 2.11, "vacuum_level_change_on_adding_sheet_eV": 2.011, "rigid_work_of_separation_J_per_m2": 1.785, "spacing_between_outer_planes_A": 2.755}, "largest_force_eV_per_A": 0.035, "structure_from_learned_potential": {"cell_A": [[0.0, 6.194, 0.0], [-12.516, -3.097, 0.0], [0.0, 0.0, 28.658]], "symbols": ["Ga", "Ga", "S", "S", "Ga", "Ga", "S", "S", "Ga", "Ga", "S", "S", "Ga", "Ga", "S", "S", "Ga", "Ga", "S", "S", "Ga", "Ga", "S", "S", "Ga", "Ga", "S", "S", "Zr", "Zr", "Zr", "Zr", "Zr", "Zr", "Zr", "Zr", "N", "N", "N", "N", "N", "N", "N", "N", "Zr", "Zr", "Zr", "Zr", "Zr", "Zr", "Zr", "Zr", "N", "N", "N", "N", "N", "N", "N", "N", "Zr", "Zr", "Zr", "Zr", "Zr", "Zr", "Zr", "Zr", "N", "N", "N", "N", "N", "N", "N", "N", "Zr", "Zr", "Zr", "Zr", "Zr", "Zr", "Zr", "Zr", "N", "N", "N", "N", "N", "N", "N", "N"], "positions_A": [[-15.554, 4.168, 20.564], [-15.551, 4.167, 18.096], [-15.561, 6.218, 21.658], [-15.573, 6.221, 16.954], [-11.966, 4.163, 20.559], [-11.946, 4.164, 18.087], [-11.99, 6.222, 21.638], [-12.045, 6.217, 16.95], [-13.784, 7.24, 20.563], [-13.791, 7.251, 18.104], [-13.763, 9.318, 21.612], [-13.727, 9.306, 16.993], [-8.391, 4.154, 20.561], [-8.384, 4.159, 18.092], [-8.421, 6.223, 21.621], [-8.473, 6.21, 16.96], [-10.216, 7.256, 20.555], [-10.229, 7.259, 18.08], [-10.187, 9.319, 21.628], [-10.124, 9.312, 16.948], [-4.828, 4.14, 20.569], [-4.828, 4.149, 18.113], [-4.835, 6.222, 21.61], [-4.856, 6.208, 17.014], [-6.635, 7.261, 20.564], [-6.655, 7.263, 18.093], [-6.619, 9.316, 21.65], [-6.581, 9.316, 16.956], [-0.021, -0.001, 14.024], [-3.132, -0.001, 14.0], [-6.242, -0.001, 14.013], [-9.359, -0.001, 14.045], [0.021, 3.096, 14.071], [-3.124, 3.098, 14.081], [-6.272, 3.097, 14.076], [-9.411, 3.096, 14.059], [-10.951, -1.546, 14.112], [-1.564, 1.554, 14.11], [-4.69, 1.553, 14.11], [-7.817, 1.553, 14.113], [-10.95, 1.547, 14.114], [-1.564, 4.64, 14.113], [-4.69, 4.641, 14.112], [-7.818, -1.552, 14.114], [-10.951, 1.548, 11.73], [-1.564, 4.645, 11.73], [-4.693, 4.645, 11.73], [-7.822, -1.548, 11.73], [-10.951, -1.548, 11.73], [-1.564, 1.548, 11.73], [-4.693, 1.548, 11.73], [-7.822, 1.548, 11.73], [-9.387, 3.097, 11.832], [-12.516, 3.097, 11.832], [-3.129, 0.0, 11.832], [-6.258, 0.0, 11.832], [-9.387, 0.0, 11.832], [-12.516, 0.0, 11.832], [-3.129, 3.097, 11.832], [-6.258, 3.097, 11.832], [-9.387, 0.0, 9.484], [-12.516, 0.0, 9.484], [-3.129, 3.097, 9.484], [-6.258, 3.097, 9.484], [-9.387, 3.097, 9.484], [-12.516, 3.097, 9.484], [-3.129, 0.0, 9.484], [-6.258, 0.0, 9.484], [-7.822, 1.548, 9.388], [-10.951, 1.548, 9.388], [-1.564, 4.645, 9.388], [-4.693, 4.645, 9.388], [-7.822, -1.548, 9.388], [-10.951, -1.548, 9.388], [-1.564, 1.548, 9.388], [-4.693, 1.548, 9.388], [-7.822, -1.548, 7.229], [-10.951, -1.548, 7.229], [-1.564, 1.548, 7.229], [-4.693, 1.548, 7.229], [-7.822, 1.548, 7.229], [-10.951, 1.548, 7.229], [-1.564, 4.645, 7.229], [-4.693, 4.645, 7.229], [-6.258, 0.0, 7.0], [-9.387, 0.0, 7.0], [0.0, 3.097, 7.0], [-3.129, 3.097, 7.0], [-6.258, 3.097, 7.0], [-9.387, 3.097, 7.0], [0.0, 6.194, 7.0], [-3.129, 0.0, 7.0]]}, "structure_after_dft": {"cell_A": [[0.0, 6.194, 0.0], [-12.516, -3.097, 0.0], [0.0, 0.0, 28.658]], "symbols": ["Ga", "Ga", "S", "S", "Ga", "Ga", "S", "S", "Ga", "Ga", "S", "S", "Ga", "Ga", "S", "S", "Ga", "Ga", "S", "S", "Ga", "Ga", "S", "S", "Ga", "Ga", "S", "S", "Zr", "Zr", "Zr", "Zr", "Zr", "Zr", "Zr", "Zr", "N", "N", "N", "N", "N", "N", "N", "N", "Zr", "Zr", "Zr", "Zr", "Zr", "Zr", "Zr", "Zr", "N", "N", "N", "N", "N", "N", "N", "N", "Zr", "Zr", "Zr", "Zr", "Zr", "Zr", "Zr", "Zr", "N", "N", "N", "N", "N", "N", "N", "N", "Zr", "Zr", "Zr", "Zr", "Zr", "Zr", "Zr", "Zr", "N", "N", "N", "N", "N", "N", "N", "N"], "positions_A": [[-15.611, 4.364, 20.439], [-15.61, 3.352, 18.237], [-15.614, 6.379, 21.602], [-15.614, 6.041, 16.887], [-12.034, 4.211, 20.426], [-12.008, 4.189, 17.981], [-12.038, 6.258, 21.515], [-12.084, 6.226, 16.894], [-13.844, 7.314, 20.425], [-14.032, 7.285, 18.0], [-13.809, 9.387, 21.476], [-13.615, 9.277, 16.773], [-8.43, 4.188, 20.435], [-8.378, 4.169, 18.002], [-8.474, 6.265, 21.462], [-8.562, 6.228, 16.911], [-10.285, 7.288, 20.44], [-10.326, 7.266, 18.007], [-10.238, 9.362, 21.469], [-10.148, 9.322, 16.909], [-4.882, 4.213, 20.434], [-4.62, 4.241, 18.022], [-4.902, 6.296, 21.473], [-5.106, 6.192, 16.747], [-6.677, 7.31, 20.418], [-6.693, 7.304, 17.97], [-6.684, 9.35, 21.522], [-6.618, 9.339, 16.895], [-0.025, -0.004, 14.122], [-3.13, 0.006, 14.081], [-6.233, -0.002, 14.125], [-9.359, 0.001, 14.126], [0.02, 3.097, 14.133], [-3.127, 3.103, 14.168], [-6.276, 3.096, 14.137], [-9.413, 3.098, 14.126], [-10.953, -1.549, 14.091], [-1.57, 1.561, 14.07], [-4.687, 1.563, 14.067], [-7.818, 1.549, 14.089], [-10.952, 1.546, 14.099], [-1.57, 4.634, 14.076], [-4.687, 4.633, 14.07], [-7.82, -1.551, 14.098], [-10.951, 1.548, 11.776], [-1.564, 4.645, 11.776], [-4.693, 4.645, 11.776], [-7.822, -1.548, 11.776], [-10.951, -1.548, 11.776], [-1.564, 1.548, 11.776], [-4.693, 1.548, 11.776], [-7.822, 1.548, 11.776], [-9.387, 3.097, 11.856], [-12.516, 3.097, 11.856], [-3.129, 0.0, 11.856], [-6.258, 0.0, 11.856], [-9.387, 0.0, 11.856], [-12.516, 0.0, 11.856], [-3.129, 3.097, 11.856], [-6.258, 3.097, 11.856], [-9.387, 0.0, 9.496], [-12.516, 0.0, 9.496], [-3.129, 3.097, 9.496], [-6.258, 3.097, 9.496], [-9.387, 3.097, 9.496], [-12.516, 3.097, 9.496], [-3.129, 0.0, 9.496], [-6.258, 0.0, 9.496], [-7.822, 1.548, 9.452], [-10.951, 1.548, 9.452], [-1.564, 4.645, 9.452], [-4.693, 4.645, 9.452], [-7.822, -1.548, 9.452], [-10.951, -1.548, 9.452], [-1.564, 1.548, 9.452], [-4.693, 1.548, 9.452], [-7.822, -1.548, 7.258], [-10.951, -1.548, 7.258], [-1.564, 1.548, 7.258], [-4.693, 1.548, 7.258], [-7.822, 1.548, 7.258], [-10.951, 1.548, 7.258], [-1.564, 4.645, 7.258], [-4.693, 4.645, 7.258], [-6.258, 0.0, 7.072], [-9.387, 0.0, 7.072], [0.0, 3.097, 7.072], [-3.129, 3.097, 7.072], [-6.258, 3.097, 7.072], [-9.387, 3.097, 7.072], [0.0, 6.194, 7.072], [-3.129, 0.0, 7.072]]}}, {"contact_thickness": "5 planes", "contact_strains": [-0.0332, -0.0431], "area_A2": 77.52, "weight": 0.5, "values": {"electron_barrier_eV": 0.598, "hole_barrier_eV": 2.677, "work_function_of_slab_underside_eV": 2.191, "vacuum_level_change_on_adding_sheet_eV": 1.97, "rigid_work_of_separation_J_per_m2": 1.723, "spacing_between_outer_planes_A": 2.766}, "largest_force_eV_per_A": 0.037, "structure_from_learned_potential": {"cell_A": [[0.0, 6.194, 0.0], [-12.516, -3.097, 0.0], [0.0, 0.0, 31.004]], "symbols": ["Ga", "Ga", "S", "S", "Ga", "Ga", "S", "S", "Ga", "Ga", "S", "S", "Ga", "Ga", "S", "S", "Ga", "Ga", "S", "S", "Ga", "Ga", "S", "S", "Ga", "Ga", "S", "S", "Zr", "Zr", "Zr", "Zr", "Zr", "Zr", "Zr", "Zr", "N", "N", "N", "N", "N", "N", "N", "N", "Zr", "Zr", "Zr", "Zr", "Zr", "Zr", "Zr", "Zr", "N", "N", "N", "N", "N", "N", "N", "N", "Zr", "Zr", "Zr", "Zr", "Zr", "Zr", "Zr", "Zr", "N", "N", "N", "N", "N", "N", "N", "N", "Zr", "Zr", "Zr", "Zr", "Zr", "Zr", "Zr", "Zr", "N", "N", "N", "N", "N", "N", "N", "N", "Zr", "Zr", "Zr", "Zr", "Zr", "Zr", "Zr", "Zr", "N", "N", "N", "N", "N", "N", "N", "N"], "positions_A": [[-18.806, 1.073, 22.905], [-18.803, 1.073, 20.44], [-18.805, 3.122, 24.004], [-18.798, 3.125, 19.298], [-15.209, 1.069, 22.902], [-15.19, 1.071, 20.434], [-15.232, 3.123, 23.989], [-15.274, 3.123, 19.3], [-17.024, 4.139, 22.91], [-17.026, 4.149, 20.455], [-17.01, 6.223, 23.949], [-16.982, 6.209, 19.36], [-11.634, 1.059, 22.897], [-11.618, 1.065, 20.429], [-11.664, 3.124, 23.965], [-11.721, 3.117, 19.304], [-13.459, 4.154, 22.898], [-13.469, 4.162, 20.432], [-13.429, 6.221, 23.963], [-13.368, 6.213, 19.307], [-8.067, 1.044, 22.907], [-8.06, 1.053, 20.452], [-8.085, 3.126, 23.948], [-8.11, 3.112, 19.354], [-9.885, 4.164, 22.898], [-9.899, 4.167, 20.43], [-9.861, 6.22, 23.983], [-9.808, 6.219, 19.298], [0.027, -0.0, 16.386], [-3.112, 0.001, 16.408], [-6.259, 0.002, 16.418], [-9.405, 0.0, 16.407], [-0.026, 3.096, 16.381], [-3.146, 3.096, 16.346], [-6.257, 3.097, 16.33], [-9.367, 3.097, 16.349], [-10.948, -1.545, 16.468], [-1.564, 1.546, 16.469], [-4.693, 1.545, 16.466], [-7.82, 1.545, 16.466], [-10.949, 1.546, 16.468], [-1.565, 4.649, 16.467], [-4.693, 4.65, 16.465], [-7.819, -1.543, 16.465], [-10.951, 1.548, 14.1], [-1.564, 4.645, 14.1], [-4.693, 4.645, 14.1], [-7.822, -1.548, 14.1], [-10.951, -1.548, 14.1], [-1.564, 1.548, 14.1], [-4.693, 1.548, 14.1], [-7.822, 1.548, 14.1], [-9.387, 3.097, 14.127], [-12.516, 3.097, 14.127], [-3.129, 0.0, 14.127], [-6.258, 0.0, 14.127], [-9.387, 0.0, 14.127], [-12.516, 0.0, 14.127], [-3.129, 3.097, 14.127], [-6.258, 3.097, 14.127], [-9.387, 0.0, 11.775], [-12.516, 0.0, 11.775], [-3.129, 3.097, 11.775], [-6.258, 3.097, 11.775], [-9.387, 3.097, 11.775], [-12.516, 3.097, 11.775], [-3.129, 0.0, 11.775], [-6.258, 0.0, 11.775], [-7.822, 1.548, 11.778], [-10.951, 1.548, 11.778], [-1.564, 4.645, 11.778], [-4.693, 4.645, 11.778], [-7.822, -1.548, 11.778], [-10.951, -1.548, 11.778], [-1.564, 1.548, 11.778], [-4.693, 1.548, 11.778], [-7.822, -1.548, 9.466], [-10.951, -1.548, 9.466], [-1.564, 1.548, 9.466], [-4.693, 1.548, 9.466], [-7.822, 1.548, 9.466], [-10.951, 1.548, 9.466], [-1.564, 4.645, 9.466], [-4.693, 4.645, 9.466], [-6.258, 0.0, 9.432], [-9.387, 0.0, 9.432], [0.0, 3.097, 9.432], [-3.129, 3.097, 9.432], [-6.258, 3.097, 9.432], [-9.387, 3.097, 9.432], [0.0, 6.194, 9.432], [-3.129, 0.0, 9.432], [-6.258, 3.097, 7.239], [-9.387, 3.097, 7.239], [0.0, 0.0, 7.239], [-3.129, 0.0, 7.239], [-6.258, 0.0, 7.239], [-9.387, 0.0, 7.239], [0.0, 3.097, 7.239], [-3.129, 3.097, 7.239], [-4.693, 4.645, 7.0], [-7.822, -1.548, 7.0], [-10.951, -1.548, 7.0], [-1.564, 1.548, 7.0], [-4.693, 1.548, 7.0], [-7.822, 1.548, 7.0], [-10.951, 1.548, 7.0], [-1.564, 4.645, 7.0]]}, "structure_after_dft": {"cell_A": [[0.0, 6.194, 0.0], [-12.516, -3.097, 0.0], [0.0, 0.0, 31.004]], "symbols": ["Ga", "Ga", "S", "S", "Ga", "Ga", "S", "S", "Ga", "Ga", "S", "S", "Ga", "Ga", "S", "S", "Ga", "Ga", "S", "S", "Ga", "Ga", "S", "S", "Ga", "Ga", "S", "S", "Zr", "Zr", "Zr", "Zr", "Zr", "Zr", "Zr", "Zr", "N", "N", "N", "N", "N", "N", "N", "N", "Zr", "Zr", "Zr", "Zr", "Zr", "Zr", "Zr", "Zr", "N", "N", "N", "N", "N", "N", "N", "N", "Zr", "Zr", "Zr", "Zr", "Zr", "Zr", "Zr", "Zr", "N", "N", "N", "N", "N", "N", "N", "N", "Zr", "Zr", "Zr", "Zr", "Zr", "Zr", "Zr", "Zr", "N", "N", "N", "N", "N", "N", "N", "N", "Zr", "Zr", "Zr", "Zr", "Zr", "Zr", "Zr", "Zr", "N", "N", "N", "N", "N", "N", "N", "N"], "positions_A": [[-18.775, 1.24, 22.852], [-18.779, 0.217, 20.655], [-18.775, 3.258, 24.017], [-18.779, 2.928, 19.295], [-15.197, 1.092, 22.84], [-15.184, 1.091, 20.394], [-15.192, 3.132, 23.941], [-15.258, 3.127, 19.317], [-16.997, 4.189, 22.843], [-17.239, 4.198, 20.429], [-16.972, 6.268, 23.889], [-16.775, 6.175, 19.187], [-11.587, 1.066, 22.854], [-11.546, 1.056, 20.421], [-11.636, 3.142, 23.881], [-11.727, 3.118, 19.341], [-13.448, 4.162, 22.854], [-13.5, 4.154, 20.421], [-13.399, 6.239, 23.88], [-13.315, 6.215, 19.341], [-8.029, 1.095, 22.838], [-7.828, 1.079, 20.418], [-8.063, 3.17, 23.888], [-8.261, 3.07, 19.194], [-9.838, 4.188, 22.841], [-9.86, 4.178, 20.395], [-9.837, 6.232, 23.933], [-9.788, 6.216, 19.315], [0.027, -0.001, 16.509], [-3.109, -0.002, 16.525], [-6.258, 0.004, 16.562], [-9.406, -0.002, 16.523], [-0.028, 3.095, 16.508], [-3.156, 3.092, 16.508], [-6.258, 3.102, 16.466], [-9.36, 3.093, 16.507], [-10.949, -1.549, 16.532], [-1.565, 1.544, 16.54], [-4.699, 1.535, 16.514], [-7.817, 1.535, 16.514], [-10.95, 1.545, 16.539], [-1.567, 4.645, 16.531], [-4.697, 4.659, 16.511], [-7.818, -1.536, 16.513], [-10.951, 1.548, 14.219], [-1.564, 4.645, 14.219], [-4.693, 4.645, 14.219], [-7.822, -1.548, 14.219], [-10.951, -1.548, 14.219], [-1.564, 1.548, 14.219], [-4.693, 1.548, 14.219], [-7.822, 1.548, 14.219], [-9.387, 3.097, 14.233], [-12.516, 3.097, 14.233], [-3.129, 0.0, 14.233], [-6.258, 0.0, 14.233], [-9.387, 0.0, 14.233], [-12.516, 0.0, 14.233], [-3.129, 3.097, 14.233], [-6.258, 3.097, 14.233], [-9.387, 0.0, 11.895], [-12.516, 0.0, 11.895], [-3.129, 3.097, 11.895], [-6.258, 3.097, 11.895], [-9.387, 3.097, 11.895], [-12.516, 3.097, 11.895], [-3.129, 0.0, 11.895], [-6.258, 0.0, 11.895], [-7.822, 1.548, 11.883], [-10.951, 1.548, 11.883], [-1.564, 4.645, 11.883], [-4.693, 4.645, 11.883], [-7.822, -1.548, 11.883], [-10.951, -1.548, 11.883], [-1.564, 1.548, 11.883], [-4.693, 1.548, 11.883], [-7.822, -1.548, 9.558], [-10.951, -1.548, 9.558], [-1.564, 1.548, 9.558], [-4.693, 1.548, 9.558], [-7.822, 1.548, 9.558], [-10.951, 1.548, 9.558], [-1.564, 4.645, 9.558], [-4.693, 4.645, 9.558], [-6.258, 0.0, 9.592], [-9.387, 0.0, 9.592], [0.0, 3.097, 9.592], [-3.129, 3.097, 9.592], [-6.258, 3.097, 9.592], [-9.387, 3.097, 9.592], [0.0, 6.194, 9.592], [-3.129, 0.0, 9.592], [-6.258, 3.097, 7.359], [-9.387, 3.097, 7.359], [0.0, 0.0, 7.359], [-3.129, 0.0, 7.359], [-6.258, 0.0, 7.359], [-9.387, 0.0, 7.359], [0.0, 3.097, 7.359], [-3.129, 3.097, 7.359], [-4.693, 4.645, 7.146], [-7.822, -1.548, 7.146], [-10.951, -1.548, 7.146], [-1.564, 1.548, 7.146], [-4.693, 1.548, 7.146], [-7.822, 1.548, 7.146], [-10.951, 1.548, 7.146], [-1.564, 4.645, 7.146]]}}], "notes_on_the_results": {"notes": ["a bond in the sheet has changed by over 10%, so the barriers only say where the free sheet's edges would lie"]}, "run_times": ["starting structure from the learned potential PET-MAD, 2 runs (92 to 108 atoms): 55 to 66 s each on 16 vCPUs (AMD EPYC).", "r²SCAN+rVV10 relaxation in our DFT code (92 atoms): 3,670 s on 16 vCPUs (Intel Xeon).", "r²SCAN+rVV10 single point in our DFT code, 2 runs (92 to 108 atoms): 97 to 122 s each on 60 vCPUs (AMD EPYC, Intel Xeon).", "r²SCAN+rVV10 single points on the whole and its two parts in our DFT code (92 atoms): 357 s on 16 vCPUs (Intel Xeon).", "r²SCAN+rVV10 relaxation in our DFT code (108 atoms): 941 s on 60 vCPUs (AMD EPYC).", "r²SCAN+rVV10 single points on the whole and its two parts in our DFT code (108 atoms): 130 s on 60 vCPUs (AMD EPYC)."]}